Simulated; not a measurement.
{"series": "Capture at the levels of v_Ge–H_i in SiGe, ordered as zinc blende (the real alloy is random)", "what_changes": "the charge", "about": "These values are gathered from the members' own records, and the series may have further members that aren't given here. A pair of members is compared in the methods that have both. The methods disagree on it if two put it in opposite orders, each by more than any stated margin, and it's otherwise too close to tell if one is within that margin. Signs are counted likewise. A percentage is null where the mean size is within the margin. Agreement between methods doesn't show that they're right.", "quantities": [{"quantity": "the level above the valence band, in eV", "methods_and_checks": ["DFT, in supercells of 120 to 224 sites, with the screened hybrid HSE06, r²SCAN with 1/ε∞ of exact exchange (DD-r²SCAN), the middle-range hybrid HISS and plain r²SCAN. Each has its own band edges and its own curves, along the line between the two charges' minima. A small v is a vacancy. HSE06's levels passed their lab check, missing 55 measured ones, mostly in Si, Ge and GaN, by 0.13 eV on average (10% of the gap), while HISS's and r²SCAN's failed it. HSE06's differences within a host missed by 0.14 eV, nearly their own mean size, its only three in oxides were about 0.4 eV too shallow, and no gate oxide or silicon nitride was checked."], "members": [{"member": "(0/-1)", "note": "Its own record has further notes. The search for starts, in HSE06 or r²SCAN, met a state well under its own lowest v_Ge–H_i(0), at this charge or another, in which the host had rearranged further or another defect had formed. That state wasn't taken as a start. The search for starts, in HSE06 or r²SCAN, met a state well under its own lowest v_Ge–H_i(-1), at this charge or another, in which the host had rearranged further or another defect had formed. That state wasn't taken as a start.", "HSE06": 0.45, "DD-r²SCAN": 0.5, "HISS": 0.81, "r²SCAN": 0.29}, {"member": "(-1/-2)", "note": "Its own record has further notes. The search for starts, in HSE06 or r²SCAN, met a state well under its own lowest v_Ge–H_i(-1), at this charge or another, in which the host had rearranged further or another defect had formed. That state wasn't taken as a start. The search for starts, in HSE06 or r²SCAN, met a state well under its own lowest v_Ge–H_i(-2), at this charge or another, in which the host had rearranged further or another defect had formed. That state wasn't taken as a start.", "HSE06": 0.98, "DD-r²SCAN": 0.93, "HISS": 1.11, "r²SCAN": 0.76}], "agreement": {"margin": 0.03, "all methods": {"on_each_member's_sign": {"disagree": 0}, "on_each_pair's_order": {"disagree": 0}}, "DD-r²SCAN against HSE06": {"on_each_member's_sign": {"disagree": 0}, "on_each_pair's_order": {"disagree": 0}, "mean_difference": 0.0, "mean_absolute_difference_as_percent_of_the_mean_size": 7.0, "mean_absolute_difference_in_changes_between_members_as_percent_of_their_mean_size": 18.9}, "HISS against HSE06": {"on_each_member's_sign": {"disagree": 0}, "on_each_pair's_order": {"disagree": 0}, "mean_difference": 0.245, "mean_absolute_difference_as_percent_of_the_mean_size": 34.3, "mean_absolute_difference_in_changes_between_members_as_percent_of_their_mean_size": 43.4}, "r²SCAN against HSE06": {"on_each_member's_sign": {"disagree": 0}, "on_each_pair's_order": {"disagree": 0}, "mean_difference": -0.19, "mean_absolute_difference_as_percent_of_the_mean_size": 26.6, "mean_absolute_difference_in_changes_between_members_as_percent_of_their_mean_size": 11.3}}}, {"quantity": "the mean of the two charges' relaxation energies, in eV", "methods_and_checks": ["DFT, in supercells of 120 to 224 sites, with the screened hybrid HSE06, r²SCAN with 1/ε∞ of exact exchange (DD-r²SCAN), the middle-range hybrid HISS and plain r²SCAN. Each has its own band edges and its own curves, along the line between the two charges' minima. A small v is a vacancy. These missed their lab check: 20 in HSE06, mostly in GaN, were too large by 0.17 eV on average (53% of their mean), as an offset and not a factor, though changes within a host were good to 28%."], "members": [{"member": "(0/-1)", "note": "Its own record has further notes. HSE06's, DD-r²SCAN's and r²SCAN's rest on an extended curve.", "HSE06": 0.3, "DD-r²SCAN": 0.32, "HISS": 0.39}, {"member": "(-1/-2)", "note": "Its own record has further notes.", "HSE06": 0.16, "DD-r²SCAN": 0.16, "HISS": 0.23, "r²SCAN": 0.13}]}, {"quantity": "the classical barrier to capturing an electron, in eV, where the level is in the gap and the curves give one under 2.5", "methods_and_checks": ["DFT, in supercells of 120 to 224 sites, with the screened hybrid HSE06, r²SCAN with 1/ε∞ of exact exchange (DD-r²SCAN), the middle-range hybrid HISS and plain r²SCAN. Each has its own band edges and its own curves, along the line between the two charges' minima. A small v is a vacancy. These missed their lab check: half of 16 in HSE06 were 0.12 to 2.3 eV where the measured activation energy is under 0.09, so a high one doesn't show that the real capture is slow."], "members": [{"member": "(0/-1)", "note": "Its own record has further notes. HSE06's is not found, as the level stops moving. DD-r²SCAN's and r²SCAN's rest on an extended curve.", "DD-r²SCAN": 0.07, "r²SCAN": 0.03}, {"member": "(-1/-2)", "note": "Its own record has further notes.", "HSE06": 0.0, "DD-r²SCAN": 0.0, "HISS": 0.0, "r²SCAN": 0.03}]}, {"quantity": "the classical barrier to capturing a hole, in eV, where the level is in the gap and the curves give one under 2.5", "methods_and_checks": ["DFT, in supercells of 120 to 224 sites, with the screened hybrid HSE06, r²SCAN with 1/ε∞ of exact exchange (DD-r²SCAN), the middle-range hybrid HISS and plain r²SCAN. Each has its own band edges and its own curves, along the line between the two charges' minima. A small v is a vacancy. These missed their lab check: half of 16 in HSE06 were 0.12 to 2.3 eV where the measured activation energy is under 0.09, so a high one doesn't show that the real capture is slow."], "members": [{"member": "(0/-1)", "note": "Its own record has further notes. HSE06's is 0.0 to 0.2, by where the extension begins. r²SCAN's rests on an extended curve.", "r²SCAN": 0.0}, {"member": "(-1/-2)", "note": "Its own record has further notes. HSE06's, DD-r²SCAN's and r²SCAN's rest on an extended curve."}]}]}